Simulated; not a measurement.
{"formula": "KPb2MoF8", "space_group": "P2/m", "property": "orbital make-up of the electronic states", "method": {"name": "r²SCAN+U (U = 2.7 eV on Mo), with Löwdin's projections of the states", "program": "our DFT code", "known_error": "In our tests on eleven compounds of Cr to Ni, VASP's U, which acts on other orbitals than our DFT code's, gave the d states 1 to 9 points more of the valence edge, in one made the lowest empty state another band's, and moved the d states' centre up by up to 0.4 eV and the anion's p down by up to 0.6 in the five where those were compared, while another choice of orbitals often changes a share by 10 to 60% of itself."}, "notes": ["Our DFT code projects the states on free atoms' orbitals, made orthogonal by Löwdin's method, and our own script averages over energy, so counts and shares are approximate.", "A shell's centre is the mean energy of the middle 80% of its filled states, over all its element's atoms, and its marks are the means around their 10% and 90% points. Its count includes its share of the bonds, so a formally empty shell has one too.", "What a shell has below the lowest energy that is counted, as in the 2s bands of N, O and F, is left out, so its count can be short.", "Energies are from the valence-band top, and states are counted down to −12 eV, or −17 for K 3p and Pb 6s. A shell may have gaps between its marks, so its centre is a mean and needn't be a level. Weight in a distant band can pull a mark far out, and the centre too.", "The U lowers the filled states of the shell that it acts on and raises the empty ones, so these figures depend on its size.", "The shares of the highest filled and the lowest empty state are means over any states that are degenerate with them. Those within 0.3 eV can differ, since a flatter band nearby can outweigh that state.", "The rest of the states lies in shells that aren't named, such as most elements' outer s, or in no orbital, as between the atoms. Most metals' empty p shells aren't projected on, so their neighbours' counts and shares take in part of that weight.", "These states are calculated without spin–orbit coupling, which would split Pb 6p.", "The remaining notes are on the crystal's structure and ground state.", "The gap in r²SCAN+U may be too narrow, but a U on Mo or W can also open a gap in a crystal that is really a metal.", "r²SCAN+U can choose the wrong magnetic order, or give one to a crystal that really has none."], "structure": {"cell": {"a": 4.369, "b": 7.922, "c": 5.699, "beta": 96.01}, "sites": [["K", "1a", 0, 0, 0], ["Pb", "2l", 0.5, 0.2511, 0.5], ["Mo", "1b", 0, 0.5, 0], ["F", "2m", 0.4796, 0, 0.7338], ["F", "2n", 0.4161, 0.5, 0.2108], ["F", "4o", 0.0522, 0.3002, 0.7641]], "relaxed_in": "r²SCAN+U (U = 2.7 eV on Mo)", "starting_structure": "a calculated one from the Alexandria database"}, "values": {"filled_shells": {"K 3p": {"electrons_per_atom": 6.0, "centre_eV": -11.45, "lower_mark_eV": -11.5, "upper_mark_eV": -11.4}, "Pb 6s": {"electrons_per_atom": 1.9, "centre_eV": -5.55, "lower_mark_eV": -7.6, "upper_mark_eV": -1.4}, "Pb 6p": {"electrons_per_atom": 0.7, "centre_eV": -4.4, "lower_mark_eV": -5.5, "upper_mark_eV": -2.7}, "Mo 4d": {"electrons_per_atom": 3.8, "centre_eV": -2.19, "lower_mark_eV": -5.5, "upper_mark_eV": 0.0}, "F 2p": {"electrons_per_atom": 5.6, "centre_eV": -3.79, "lower_mark_eV": -5.4, "upper_mark_eV": -2.4}}, "shares_within_0.3_eV_of_the_valence_band_top_percent": {"Mo 4d": 66, "F 2p": 29, "Pb 6s": 2, "Pb 6p": 1, "the rest": 2}, "shares_within_0.3_eV_of_the_conduction_band_bottom_percent": {"Pb 6p": 63, "Mo 4d": 14, "F 2p": 8, "the rest": 14}, "shares_of_the_highest_filled_state_percent": {"Mo 4d": 63, "F 2p": 31, "Pb 6s": 3, "Pb 6p": 1, "the rest": 3}, "shares_of_the_lowest_empty_state_percent": {"Pb 6p": 62, "Mo 4d": 15, "F 2p": 9, "the rest": 14}}, "ground_state": {"method": "r²SCAN+U", "program": "our DFT code", "energy_above_hull_meV_per_atom": 32, "magnetic_order": "antiferromagnetic"}, "notes_on_the_results": {"notes": ["The highest energy at which K 3p holds most of the states is −11.35 eV, and the next band begins 3.55 eV above that."]}, "run_times": {"this_property": ["Our DFT code, r²SCAN+U single point with density of states (24 atoms, 80 k-points, 640-point k-mesh for the density of states, spin-polarised): 1.8 min on 16 vCPUs (Intel Xeon)."]}}